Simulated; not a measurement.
{"formula": "FePt3", "space_group": "Cmmm", "property": "optical response and colour of a metal", "method": {"name": "r²SCAN", "program": "dft", "known_error": "In our tests on 21 metals, its reflectance near 633 nm missed the measured one by 4 percentage points in the median, but by 19 to 28 in copper, TiN and AuAl₂, and in an earlier test by 38 in VN."}, "notes": ["The spectrum is that of independent particles, without local fields or spin–orbit coupling. The free electrons' damping isn't calculated, but taken as 0.1 eV. The transitions between bands are smeared by 0.1 eV, and their lifetimes, which would smooth peaks and dips, are left out.", "A reflectance is a flat surface's at normal incidence, and the colour is that of its mirror reflection in daylight. They and ε are means over polarisations. The film is free-standing and has that mean ε, and the sunlight is AM1.5G. The sphere is far smaller than the wavelength, and a value for a range is a mean over photon energy.", "These are the figures of the magnetic order that is given, and can change much with that order. The plasma energy and colour can be far off if the moments are false.", "The lowest plasmon is taken as the first energy at which ε₁ rises through zero with an ε₂ under 2, or under 5 if that zero is sharp.", "The remaining notes are on the crystal's structure and ground state.", "r²SCAN puts the magnetic metals Cr, Fe and Co too low in energy beside many of their compounds, so one that has been made can seem unstable, most of all where that element is among its competing phases.", "r²SCAN can give a metal moments that are too large, or that the real one lacks, and can choose the wrong order."], "values": {"unscreened_plasma_energy_of_free_electrons_eV": 6.42, "least_unscreened_plasma_energy_over_polarisations_eV": 5.82, "polarisation_of_plasmon_and_onset": "along c", "lowest_plasmon_eV": null, "interband_onset_eV": null, "reflectance_percent": {"450 nm": 64, "550 nm": 68, "633 nm": 70, "650 nm": 70}, "permittivity_at_633_nm": {"ε1": -15, "ε2": 26}, "interband_ε2": {"0.5 eV": 71, "0.75 eV": 56, "1 eV": 48, "1.25 eV": 47, "1.5 eV": 37, "2 eV": 25, "3 eV": 14, "5 eV": 6.0}, "plasmonic_quality_−ε1/ε2_at_633_nm": 0.56, "colour_CIELAB": {"L*": 86, "a*": 0, "b*": 3, "C*": 3}, "sunlight_absorbed_by_an_opaque_piece_percent": 29, "daylight_through_a_10_nm_film_percent": 17, "width_of_hyperbolic_range_eV": 0.0, "absorption_of_a_small_sphere_in_water_um2_per_um3": {"400 to 700 nm": 13, "700 to 1350 nm": 3.0}, "mean_interband_ε2_from_800_to_2500_nm": 50}, "structure": {"cell": {"a": 5.472, "b": 7.787, "c": 2.765}, "sites": [["Fe", "2a", 0, 0, 0], ["Pt", "2b", 0.5, 0, 0], ["Pt", "4f", 0.25, 0.25, 0.5]], "relaxed_in": "r²SCAN", "starting_structure": "a calculated one from the Alexandria database"}, "ground_state": {"method": "r²SCAN", "program": "dft", "energy_above_hull_meV_per_atom": 79, "magnetic_order": "ferromagnetic"}, "notes_on_the_results": {"notes": ["The free electrons' plasma energy is 6.42 eV (5.9 along a, 5.8 along b and 7.4 along c). The plasmon is given for light polarised along c, where the crystal conducts best. That polarisation's ε₁ first rises through zero at 6.48 eV, but with an ε₂ of 3.8 that is too damped to count as a plasmon. With such a loss a zero counts only if its width is under a fifth of its energy, and this one's width is 3.63 eV. That polarisation has no plasmon up to 24 eV.", "For light polarised along c, the ε₂ of the transitions between bands is already over 1 at 0.3 eV, the lowest energy that is looked at, so no onset is given.", "At 633 nm, depending on the polarisation, it reflects 71% along a, 65% along b and 73% along c, a contrast of 8 points.", "The absorption of a small sphere of it in water has no strong, clear peak between 0.5 and 5 eV, but rises to 88 μm² per μm³ by 5 eV. The sphere's plasmon needs ε₁ near −3.5 and a small ε₂.", "From 6.49 eV to 7.13 eV, ε₁ is negative for one polarisation and positive for another. But to count as hyperbolic it has to be larger in size than ε₂ in both, and no such range is 0.05 eV wide. Within that stretch it comes nearest at 6.60 eV, where ε is −0.27 + 4.2i along a, 0.02 + 3.9i along b and 0.27 + 3.8i along c.", "The remaining notes are on the crystal's structure and ground state.", "The crystal lies 79 meV per atom above another structure of this formula, a measured one (COD 9013737) in space group Pm-3m."]}, "run_times": {"this_property": ["r²SCAN single point with independent-particle optics (4 atoms, 3,456 k-points, 78 bands, k·p interpolation between the k-points, spin-polarised): 82 s on 16 vCPUs (AMD EPYC)."]}}